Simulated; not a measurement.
{"formula": "CeCrOSe2", "space_group": "C2/m", "property": "band gap", "method": {"name": "HSE06, without phonons or spin–orbit coupling", "program": "dft", "known_error": "In our tests HSE06 gave no result for about one crystal in 500."}, "notes": ["The remaining notes are on the crystal's structure and ground state.", "r²SCAN leaves the 4f electron of trivalent Ce at the Fermi level, which can make an insulator a metal. A partly filled 4f shell has several states in r²SCAN, and a calculation can end in one that is up to 0.1 eV per atom above the lowest.", "Without a U, r²SCAN can turn an insulating sulfide or selenide with moments into a metal, as r²SCAN did GaV₄S₈ in our tests, though most such metals had no gap in HSE06 either.", "r²SCAN can give a metal moments that are too large, or that the real one lacks, and can choose the wrong order."], "values": {"band_gap_eV": null}, "structure": {"cell": {"a": 11.69, "b": 3.865, "c": 8.287, "beta": 90.46}, "sites": [["Ce", "4i", 0.2274, 0, 0.306], ["Cr", "2a", 0, 0, 0], ["Cr", "2d", 0, 0.5, 0.5], ["O", "4i", 0.3338, 0, 0.5574], ["Se", "4i", 0.0467, 0, 0.6989], ["Se", "4i", 0.3598, 0, 0.9695]], "relaxed_in": "r²SCAN", "starting_structure": "a calculated one from the Materials Project"}, "ground_state": {"method": "r²SCAN", "program": "dft", "energy_above_hull_meV_per_atom": 0, "band_gap_eV": 0.0, "magnetic_order": "ferromagnetic"}, "notes_on_the_results": {"notes": ["HSE06 gave no result. The electrons did not reach self-consistency."]}, "run_times": {"this_property": ["HSE06 single point with band energies, with its SCF unconverged, 2 runs (10 atoms, 96 k-points, bands at 8 k-points, spin-polarised): 2.0 to 3.4 min each on 16 vCPUs (AMD EPYC).", "PBEsol+U single point, 6 runs (10 atoms, 12 k-points, spin-polarised): 5 to 28 s each on 4 vCPUs (AMD EPYC), summing to 69 s.", "PBEsol+U search for the lowest filling of the orbitals (10 atoms, 12 k-points, spin-polarised, light settings): 15 s on 4 vCPUs (AMD EPYC).", "HSE06 single point with band energies, unfinished (10 atoms, 96 k-points, bands at 8 k-points, spin-polarised): 5.0 h on 16 vCPUs (AMD EPYC).", "Together these used 82 vCPU-hours."]}}